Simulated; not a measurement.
{"formula": "Y3Ag3Ga8", "space_group": "Immm", "property": "Bader charges", "method": {"name": "r²SCAN, with Bader's analysis of the density", "program": "our DFT code", "known_error": "In our tests on over 100 crystals, our DFT code's and VASP's mean charges of an element differed by 0.01 e in the median, and by about 0.3 e at most, in perchlorates, where our DFT code's match a calculation with all the electrons."}, "notes": ["Sites are numbered by element in the order of the structure's list, and are given only where an element's atoms differ by 0.05 e or more.", "A Bader charge is not an oxidation state: in a salt it's usually smaller, and in an alloy it also counts how the atoms share the space.", "Our own script averages the atoms' charges, and gives any maximum of the density on a bond between two like atoms of a non-metal or metalloid to those atoms.", "Electrons between the atoms, as in an electride, count as an atom's unless the density has a maximum there."], "structure": {"cell": {"a": 4.278, "b": 9.511, "c": 12.927}, "sites": [["Y", "2a", 0, 0, 0], ["Y", "4i", 0, 0, 0.3011], ["Ag", "2d", 0.5, 0, 0.5], ["Ag", "4h", 0, 0.1977, 0.5], ["Ga", "8l", 0, 0.2808, 0.143], ["Ga", "8l", 0, 0.3692, 0.3407]], "relaxed_in": "r²SCAN", "starting_structure": "a calculated one from the Materials Project"}, "values": {"mean_charges_e": {"Y": 1.62, "Ag": -0.45, "Ga": -0.44}, "charges_of_unlike_sites_e": {"Ag1": -0.4, "Ag2": -0.48, "Ga1": -0.35, "Ga2": -0.52}, "mean_basin_volumes_Å3": {"Y": 16.4, "Ag": 19.9, "Ga": 19.3}}, "ground_state": {"method": "r²SCAN", "program": "our DFT code", "energy_above_hull_meV_per_atom": 1, "magnetic_order": "none"}, "run_times": {"this_property": ["Our DFT code, r²SCAN single point with Bader charges (14 atoms, 400 k-points): 20 s on 16 vCPUs (AMD EPYC)."]}}